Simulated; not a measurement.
{"step": "MoO2I2* → MoO2I* + I*", "face": "Mo₃Si(110)", "about": "Part of a network of reactions for the thermal atomic layer deposition of Mo3Si on itself. The slab was cut from the crystal at rev-vdW-DF2's lattice (a = 4.891 Å), and is 6.7 Å thick, with its lowest 44% of atoms held and Si outermost. In rev-vdW-DF2 it had the lowest surface energy of 15 endings of 5 low-index faces that aren't polar, each in its smallest cell, at chemical potentials midway between those of the film's equilibria with its two neighbouring solids. In rev-vdW-DF2's tests of this slab with Cl, CO and an adatom, a finer k-mesh than the energies' moved an energy of adsorption by up to 0.008 eV (0.5%), a wider cell (where the site was the same) by 0.005 eV (0.3%), and more held layers by 0.05 eV (3.1%), where the percentages are of those energies' mean size.", "method": "Plane-wave PAW DFT in our DFT code. rev-vdW-DF2 made the structures and vibrations, from starts that learned potentials proposed, and r²SCAN+rVV10, optB88-vdW and RPBE are single points on those structures. optB88-vdW is close kin to rev-vdW-DF2, so their agreement shows little, and RPBE has no dispersion, so it binds large fragments too weakly. A star marks what is adsorbed. Each fragment is alone in its cell on a clean face, where a film that grows is crowded and rough. Energies are electronic, with no zero-point energy unless they say so. The slab is Mo48Si24, with its lowest 32 atoms held, in a cell of 1.35 nm² by 22.5 Å, with a dipole correction. Its k-mesh is 2×2 shifted for structures and 3×3 shifted for energies, which are extrapolated from a Gaussian smearing of 0.2 eV. Each energy had a search for lower electronic states. rev-vdW-DF2's also tested for a magnet, and the other methods have spin only where it found one. Wavenumbers are with the slab held still, so by the reduced mass the stretch of a bond to one of its atoms is too low, by up to about half where that atom is much the lighter. Reactants and products are each at their lowest found, and apart, from runs that aren't among those timed here. For a metal complex that any cycle doses, a whole silane, H2, O2, O3 and N2O, that is only among the forms in which it lands from the gas. Free molecules and solids were relaxed in rev-vdW-DF2 too, in cells and meshes of their own, and each method has one cutoff for them and the slab. Atoms count as bonded within 1.22 times the sum of their covalent radii plus 0.1 Å, and hollows of different stacking aren't told apart.", "search": "The learned potential PET-MAD began 18 scans and 40 guesses with the bonds half made, and refined the lowest, which it also tried at 24 other places. Another learned potential climbed from 32 copies of the lowest tops. DFT tried 2 of the lowest paths, and a lower one may exist. Moves between sites and conformers are taken to be faster than the step. One calculator jumped between all these structures, which is the likely cause of any warning on its trajectory's energy.", "known_errors": ["Against 15 barriers of small molecules on Ru, Rh, Ir and NiAl, derived from measurements (three are those of functionals that match molecular beams, one of them RPBE), the mean absolute error was 0.41 eV (46% of the mean size) in rev-vdW-DF2, 0.50 (55%) in r²SCAN+rVV10, 0.35 (39%) in optB88-vdW and 0.16 (18%) in RPBE. On average rev-vdW-DF2 put the 7 from the gas 0.56 eV (77%) too low, the 5 splittings on the surface 0.29 eV (31%) too low and the 3 recombinations 0.28 eV (22%) too high. In rev-vdW-DF2, 29 differences between them of over 0.2 eV (0.87 on average) were 58% off, and 86% had the right sign. So rev-vdW-DF2 missed our pass mark (0.2 eV and 25%, with differences under 50% off and 85% right in sign). RPBE met it. Trends between faces are barely tested. No measured case had a halogen, a precursor or a large ligand, or was on Mo or a silicide.", "In all 26 whole reactions that were checked against tabulated enthalpies (of metal halides, carbonyls and RuO₄), all four methods put the way from the gaseous precursor to the film too far uphill, by a mean 1.6 to 1.9 eV a molecule (47% to 57% of the mean size). Their spread doesn't show this error, and how it's shared among the steps is unknown.", "A random 162 steps were searched again on PET-MAD alone, about three times as hard and from another seed. In rev-vdW-DF2 its top was over 0.1 eV lower (about 14% of a typical barrier) in 24, and that much higher in 11. Only 10 of the lower ones were converged saddles that lead to the products, and those were at most 0.5 eV lower.", "As a test of the program alone, VASP made r²SCAN+rVV10 single points on the same structures for 1099 steps of smaller fragments without spin. Its barriers differed from our DFT code's by a mean 0.004 eV (0.6% of their mean size), and by at most 0.03."], "outcome": "The top is a saddle that was converged on DFT's forces, with a negative curvature along its mode. DFT relaxations from its two sides gave the structures before and after it. Those could stop at 0.05 eV/Å, so either may be a shelf and no true minimum.", "top_above_the_reactants_eV": {"rev-vdW-DF2": 0.55, "r²SCAN+rVV10": 0.61, "optB88-vdW": 0.53, "RPBE": 0.32, "range": "0.29 eV, 58% of their mean size (0.08 eV without RPBE)"}, "top_above_the_free_molecule_eV": {"rev-vdW-DF2": -3.38, "r²SCAN+rVV10": -3.59, "optB88-vdW": -3.33, "RPBE": -1.46, "range": "2.13 eV, 72% of their mean size (0.26 eV without RPBE)", "signs": "agree"}, "reaction_energy_eV": {"rev-vdW-DF2": 0.09, "r²SCAN+rVV10": 0.13, "optB88-vdW": 0.09, "RPBE": -0.23, "range": "0.36 eV, 267% of their mean size (0.04 eV without RPBE)", "signs": "differ, but only by RPBE's"}, "rates": {"about": "By transition-state theory, at kT/h over the highest in free energy of the top and the two sides, with no tunnelling, diffusion or count of equivalent paths. Where two fragments meet, a constant is per site, and is to be multiplied by both coverages. The adsorbate's atoms vibrate harmonically on a rigid slab, with imaginary modes and those under 50 cm⁻¹ raised to that, which understates the entropy of what is loosely bound.", "°C": [200, 300, 400], "forward": {"rev-vdW-DF2_zero_point_change_to_the_top_eV": -0.03, "rev-vdW-DF2_prefactor_over_the_top_at_300_°C_per_s": "7.6e+12", "log10_rate_constant_per_s": {"rev-vdW-DF2": [7.2, 8.2, 9.0], "r²SCAN+rVV10": [6.6, 7.8, 8.6], "optB88-vdW": [7.5, 8.5, 9.1], "RPBE": [9.7, 10.3, 10.7], "range": [3.1, 2.5, 2.1], "range_without_RPBE": [0.9, 0.7, 0.5]}}, "backward": {"rev-vdW-DF2_zero_point_change_to_the_top_eV": -0.01, "rev-vdW-DF2_prefactor_over_the_top_at_300_°C_per_s": "2.6e+12", "log10_rate_constant_per_s": {"rev-vdW-DF2": [7.6, 8.5, 9.1], "r²SCAN+rVV10": [7.4, 8.3, 8.9], "optB88-vdW": [7.8, 8.6, 9.2], "RPBE": [6.6, 7.7, 8.4], "range": [1.2, 0.9, 0.8], "range_without_RPBE": [0.4, 0.3, 0.3]}}, "from_the_gas": {"about": "Of an ideal gas that is trapped at every collision, and then either leaves or takes this step, on 15 sites a nm².", "collisions_per_site_and_s_at_10_Pa": [4100.0, 3800.0, 3500.0], "log10_chance_per_collision": {"rev-vdW-DF2": [0.0, 0.0, 0.0], "r²SCAN+rVV10": [0.0, 0.0, 0.0], "optB88-vdW": [0.0, 0.0, 0.0], "RPBE": [0.0, 0.0, 0.0], "range": [0.0, 0.0, 0.0], "range_without_RPBE": [0.0, 0.0, 0.0]}}}, "in_rev-vdW-DF2": {"apart": {"MoO2I2*": "Mo to 3 Mo and 3 Si; I to 1 Mo; I to 1 Mo and 1 Si; O to 1 Mo and 1 Si (×2)", "MoO2I*": "Mo to 3 Mo and 2 Si; I to 1 Mo and 1 Si; O to 1 Si; O to 1 Mo and 1 Si", "I*": "I to 1 Mo and 1 Si"}, "along_the_path": {"before": {"eV_against_the_top_on_the_structures_mesh": -0.32, "parting_Mo1–I3_Å": 2.94, "bonded": "Mo to 3 Mo and 2 Si; I to 1 Mo; I to 1 Mo and 1 Si; O to 1 Mo and 1 Si; O to 1 Si"}, "top": {"eV_against_the_top_on_the_structures_mesh": 0.0, "parting_Mo1–I3_Å": 3.97, "bonded": "Mo to 3 Mo and 2 Si; I to 1 Mo and 1 Si (×2); O to 1 Mo and 1 Si; O to 1 Si"}, "after": {"eV_against_the_top_on_the_structures_mesh": -0.05, "parting_Mo1–I3_Å": 4.5, "bonded": "Mo to 3 Mo and 2 Si; I to 1 Mo and 1 Si (×2); O to 1 Mo and 1 Si; O to 1 Si"}}, "at_the_top": {"bonds_to_the_slab_Å": {"Mo1–Si(s)": [2.47, 2.68], "Mo1–Mo(s)": [2.71, 2.75, 3.1], "I2–Mo(s)": [2.95], "I2–Si(s)": [3.07], "I3–Mo(s)": [2.89], "I3–Si(s)": [3.08], "O4–Si(s)": [1.75], "O4–Mo(s)": [2.27], "O5–Si(s)": [1.68]}, "own_bonds_Å": {"Mo1–I2": 3.01, "Mo1–O4": 1.99, "Mo1–O5": 1.96}, "bader_charge_e": -2.3, "bader_charges_e": {"Mo1": 1.03, "I2": -0.33, "I3": -0.38, "O4": -1.31, "O5": -1.31}, "work_function_eV": {"clean": 4.7, "with_it": 5.17}, "d_band_centre_of_the_bonded_atoms_when_clean_eV": -0.33, "largest_move_of_a_slab_atom_Å": 0.17, "wavenumbers_cm-1": "40i 36 42 59 92 103 112 154 184 214 235 426 496 512 632", "structure_Å": "Mo1 0.00 0.00 1.02; I2 2.53 0.92 2.36; I3 -1.45 3.49 2.24; O4 -1.97 -0.18 1.17; O5 0.90 -1.62 1.64; Mo(s) -1.12 1.25 -1.59; Mo(s) 0.89 -0.19 -1.54; Mo(s) -1.60 -1.50 -0.64; Si(s) 0.89 2.09 0.05; Si(s) 0.83 -2.41 0.16; Mo(s) 3.29 1.12 -0.48; Mo(s) -0.74 3.95 -0.52; Si(s) -3.11 4.84 0.02; Si(s) -3.18 0.51 0.09"}}, "doubts": ["Some of these results are doubtful; see the notes after them."], "notes_on_the_results": {"doubts": ["On PET-MAD the molecule broke as it landed in 32 of 112 tries, so it probably also has a faster way to split than this one."]}, "run_times": ["a search for a fragment's poses with the learned potential PET-MAD (77 atoms): 1,396 s on 16 vCPUs (Intel Xeon).", "a search for a step's saddles with the learned potential PET-MAD (77 atoms): 578 s on 16 vCPUs (AMD EPYC).", "rev-vdW-DF2 search for a saddle and its ends in our DFT code, with the learned potential PET-MAD choosing the steps (77 atoms): 484 s on 16 vCPUs (AMD EPYC).", "rev-vdW-DF2 relaxation of a slab in our DFT code (72 atoms): 31 s on 16 vCPUs (AMD EPYC).", "rev-vdW-DF2 single point on a slab in our DFT code, with a search for lower electronic states, 3 runs (72 to 77 atoms): 19 to 259 s each on 16 vCPUs (AMD EPYC).", "r²SCAN+rVV10 single point on a slab in our DFT code, with a search for lower electronic states, 2 runs (72 to 77 atoms): 95 to 142 s each on 16 vCPUs (AMD EPYC).", "optB88-vdW single point on a slab in our DFT code, with a search for lower electronic states, 2 runs (72 to 77 atoms): 30 to 160 s each on 16 vCPUs (AMD EPYC, Intel Xeon).", "RPBE single point on a slab in our DFT code, with a search for lower electronic states, 2 runs (72 to 77 atoms): 38 to 39 s each on 16 vCPUs (AMD EPYC).", "searches for saddles and their ends with a learned potential, and not DFT (77 atoms): 16 s on one shared H100.", "rev-vdW-DF2 force constants of an adsorbate by finite differences in our DFT code (77 atoms): 432 s on 16 vCPUs (AMD EPYC)."]}